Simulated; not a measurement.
{"material": "amorphous Nb₁O₁.₅₂N₀.₆₅ on monolayer MoTe₂", "family": "amorphous insulators on monolayer channels", "design": {"channel": "MoTe2", "host": "Nb", "guest": null, "share": 0.5, "nitrogen": 0.3}, "what": "one periodic stack of amorphous Nb₁O₁.₅₂N₀.₆₅ and monolayer MoTe₂, with two interfaces", "formula": "Mo12Nb44H8N30O69Te24", "method": "A stack is periodic, with one perfect trigonal prismatic sheet of 12 formula units between the two faces of a film of the insulator. The film was melted and quenched alone by the learned potential PET-MAD, with every mass set to 25 u, and four hydrogens on each face, which extra anions balance (two H₂O in an oxide). Restraints kept it within 21 Å, the anions apart, and each hydrogen on an anion near its face. That potential, with D3's dispersion, laid the sheet on the film and set the stack's height. Then r²SCAN+rVV10 relaxed its atoms for up to about eight steps at Γ, and r²SCAN at one other k-point lined up the sheet and the film's middle by the potentials at their atoms. The insulator's edges are medians over 6 cells of the glass alone, which PET-MAD quenched and r²SCAN relaxed. They are from PBE0 with 1/ε∞ of exact exchange, in one snapshot of PET-MAD's zero-point and 300 K vibrations. The sheet is cut from the 2H crystal, as r²SCAN+rVV10 relaxes that. Its edges are the free sheet's in HSE06, each moved as spin–orbit coupling moves r²SCAN's. The code is our DFT code, but for the crystal, the spin–orbit shifts and the glass's ε∞, which are VASP's.", "check_against_measurements": {"summary": "This method failed its check, against 20 barriers for holes by photoemission on MoS₂ and WS₂ of one or more layers. A change of insulator was 1.31 eV off (root mean square), where 0.5 was allowed and predicting no change gives 1.28. The values were 1.0 eV off, and the worst, one each of TiO₂ and ZnO, 2.5 eV. Three changes of channel on silica were 0.95 eV off, against 0.57. Six conduction edges by internal photoemission were from 0.4 eV too low to 1.4 eV too high. These figures are from before hydrogen was tethered to the anions in the melt. The channel's gap, which the barrier for electrons subtracts, is unchecked, as are the density, the permittivity and the bonds.", "properties": {}}, "caveats": ["The barriers rest on the dipoles of the film's faces, which the potential and the assumed amount of hydrogen set, and the standard errors leave that out. The potential feels no long-range field, and nothing keeps a film unpolarised. So a stack's barriers are for the film's middle, between faces whose own can differ by 2 eV. An insulator that is grown on a sheet may meet it quite differently, and its screening of the sheet's gap isn't included.", "A stack has a gap if r²SCAN gives it over 0.3 eV at its one k-point. The others are averaged in, and the mean is unsound if they are the majority.", "By our own rule, a cell is partly crystallised if its cations' strongest Bragg peak is over half a perfect crystal's. Glassy ones have 0.15 to 0.4 of it, and some lie between.", "The hybrid's gaps of these glasses can miss those of real films by about 2 eV either way. Silica's is 9.9 eV against a measured 8.9 (Afanas'ev and Stesmans, 2000).", "The quick quench leaves defects in some films, such as molecules of water, or silicon with under four anions."], "this_stack": {"electron_barrier_ev": -0.212, "hole_barrier_ev": 2.442, "r2scan_gap_at_one_k_point_ev": 0.722}, "mean_of_all_stacks": {"electron_barrier_ev": -0.351, "hole_barrier_ev": 2.582, "percent_with_a_gap": 81.25}, "partly_crystallised": false, "strongest_bragg_peak_of_the_cations": 0.228, "closest_pair_across_without_hydrogen": {"atoms": "Te–O", "angstrom": 3.03}, "hydrogens_on_no_anion": 0, "oxygens_with_two_or_more_hydrogens": 0, "quench_ps": 14.1, "structure_from_learned_potential": {"lattice_angstrom": [[12.271, 0.0, 0.0], [-6.135, 10.627, 0.0], [0.0, 0.0, 27.091]], "sites_fractional": [["Mo", 0.1729, 0.6854, 0.063], ["Te", 0.8386, 0.3525, 0.9954], ["Te", 0.8387, 0.3551, 0.1264], ["Mo", 0.3401, 0.0198, 0.0624], ["Te", 0.0084, 0.6871, 0.9964], ["Te", 0.0049, 0.6858, 0.1283], ["Mo", 0.1718, 0.1862, 0.0622], ["Te", 0.8387, 0.8537, 0.9968], ["Te", 0.8397, 0.8538, 0.1292], ["Mo", 0.3394, 0.5195, 0.0629], ["Te", 0.0049, 0.1849, 0.9957], ["Te", 0.0065, 0.1878, 0.129], ["Mo", 0.5069, 0.8535, 0.0636], ["Te", 0.1736, 0.5198, 0.9959], ["Te", 0.1718, 0.5181, 0.1288], ["Mo", 0.5062, 0.3524, 0.0624], ["Te", 0.1726, 0.0191, 0.9959], ["Te", 0.1728, 0.0199, 0.1283], ["Mo", 0.6726, 0.6867, 0.0631], ["Te", 0.3393, 0.3529, 0.9961], ["Te", 0.339, 0.3518, 0.1285], ["Mo", 0.84, 0.0209, 0.0634], ["Te", 0.5061, 0.6872, 0.9972], ["Te", 0.5058, 0.6857, 0.1298], ["Mo", 0.6715, 0.1855, 0.0619], ["Te", 0.3392, 0.8512, 0.9971], ["Te", 0.3393, 0.8531, 0.1291], ["Mo", 0.8387, 0.5211, 0.0613], ["Te", 0.5054, 0.1863, 0.9957], ["Te", 0.5064, 0.186, 0.1287], ["Mo", 0.0057, 0.8532, 0.0626], ["Te", 0.6709, 0.52, 0.9957], ["Te", 0.6729, 0.5193, 0.1284], ["Mo", 0.0062, 0.3527, 0.0617], ["Te", 0.6735, 0.0184, 0.9968], ["Te", 0.6733, 0.0214, 0.1296], ["Nb", 0.9206, 0.166, 0.8112], ["N", 0.5677, 0.424, 0.3581], ["N", 0.1031, 0.3188, 0.3958], ["O", 0.4135, 0.8111, 0.4582], ["O", 0.1769, 0.8794, 0.5359], ["Nb", 0.6212, 0.7751, 0.6228], ["O", 0.7853, 0.8274, 0.6057], ["O", 0.5326, 0.1085, 0.6071], ["Nb", 0.6997, 0.4883, 0.7086], ["O", 0.7236, 0.3696, 0.7609], ["Nb", 0.1396, 0.9209, 0.5953], ["Nb", 0.4084, 0.493, 0.4764], ["O", 0.841, 0.2322, 0.6466], ["O", 0.6097, 0.8822, 0.8708], ["Nb", 0.8427, 0.3276, 0.398], ["O", 0.4464, 0.6158, 0.3186], ["N", 0.9035, 0.0306, 0.7688], ["O", 0.6244, 0.9618, 0.5005], ["O", 0.5025, 0.6334, 0.8802], ["O", 0.3768, 0.1744, 0.5088], ["O", 0.6654, 0.9569, 0.7502], ["N", 0.9649, 0.0899, 0.6565], ["N", 0.1227, 0.7765, 0.7274], ["O", 0.8016, 0.6117, 0.6607], ["Nb", 0.094, 0.905, 0.4136], ["N", 0.4058, 0.5928, 0.5305], ["Nb", 0.8656, 0.1103, 0.6093], ["O", 0.0025, 0.2513, 0.5706], ["N", 0.8703, 0.6226, 0.7508], ["O", 0.8431, 0.0115, 0.5478], ["O", 0.0935, 0.7566, 0.4493], ["O", 0.6851, 0.4859, 0.8357], ["O", 0.4498, 0.6371, 0.6468], ["N", 0.6677, 0.3411, 0.6717], ["Nb", 0.9632, 0.7662, 0.6906], ["N", 0.7141, 0.0298, 0.3032], ["N", 0.5702, 0.4868, 0.4922], ["O", 0.9436, 0.8297, 0.4791], ["Nb", 0.3649, 0.2952, 0.7438], ["N", 0.5151, 0.8111, 0.5722], ["O", 0.9011, 0.3132, 0.336], ["O", 0.398, 0.0145, 0.7107], ["Nb", 0.9141, 0.5757, 0.5982], ["N", 0.2596, 0.7163, 0.5356], ["O", 0.2631, 0.6063, 0.3849], ["Nb", 0.7585, 0.2001, 0.2933], ["Nb", 0.5883, 0.0097, 0.5671], ["N", 0.8769, 0.8546, 0.7126], ["Nb", 0.167, 0.3586, 0.5555], ["O", 0.2639, 0.1036, 0.6071], ["O", 0.4354, 0.98, 0.5286], ["O", 0.246, 0.691, 0.6462], ["Nb", 0.2044, 0.4801, 0.7792], ["N", 0.2, 0.4154, 0.4831], ["O", 0.7767, 0.7608, 0.8065], ["O", 0.1807, 0.494, 0.5985], ["Nb", 0.3066, 0.8657, 0.4911], ["O", 0.0179, 0.9539, 0.5677], ["Nb", 0.9476, 0.6626, 0.4928], ["Nb", 0.6454, 0.9864, 0.3655], ["O", 0.0896, 0.3462, 0.6823], ["O", 0.8102, 0.5168, 0.4661], ["Nb", 0.7662, 0.8092, 0.4189], ["N", 0.9759, 0.122, 0.4703], ["N", 0.4423, 0.2681, 0.7974], ["O", 0.9676, 0.4966, 0.6506], ["Nb", 0.1441, 0.4705, 0.4231], ["O", 0.9988, 0.1283, 0.866], ["N", 0.5391, 0.7064, 0.7757], ["Nb", 0.4409, 0.6969, 0.369], ["Nb", 0.4639, 0.7253, 0.8315], ["Nb", 0.7868, 0.2742, 0.7037], ["O", 0.642, 0.8091, 0.3756], ["O", 0.2878, 0.5602, 0.7136], ["O", 0.4999, 0.0147, 0.9114], ["Nb", 0.753, 0.8574, 0.7551], ["Nb", 0.0286, 0.6321, 0.769], ["O", 0.5052, 0.3516, 0.5844], ["O", 0.4734, 0.8656, 0.3534], ["O", 0.4015, 0.1459, 0.3653], ["O", 0.6824, 0.9762, 0.6246], ["O", 0.4703, 0.8958, 0.8153], ["Nb", 0.5726, 0.2456, 0.354], ["Nb", 0.8564, 0.8452, 0.537], ["O", 0.7483, 0.4456, 0.5796], ["O", 0.2844, 0.3502, 0.5977], ["N", 0.0047, 0.5926, 0.5412], ["N", 0.5451, 0.4885, 0.7153], ["Nb", 0.2758, 0.8357, 0.6849], ["O", 0.173, 0.0959, 0.4227], ["N", 0.138, 0.885, 0.3547], ["Nb", 0.1217, 0.4984, 0.6721], ["O", 0.3445, 0.4389, 0.7648], ["N", 0.6271, 0.2381, 0.2883], ["Nb", 0.0223, 0.0436, 0.7105], ["Nb", 0.1343, 0.226, 0.4481], ["O", 0.7559, 0.4093, 0.3803], ["O", 0.0946, 0.9515, 0.6777], ["O", 0.7456, 0.1457, 0.5524], ["Nb", 0.8232, 0.6438, 0.8285], ["Nb", 0.6065, 0.2998, 0.8151], ["O", 0.8254, 0.242, 0.4603], ["O", 0.5566, 0.1158, 0.7967], ["Nb", 0.5181, 0.1726, 0.6669], ["N", 0.631, 0.1278, 0.7044], ["N", 0.6711, 0.1593, 0.3757], ["Nb", 0.3286, 0.6682, 0.5817], ["N", 0.0228, 0.7542, 0.6254], ["O", 0.9283, 0.8925, 0.3928], ["Nb", 0.5939, 0.0492, 0.8593], ["O", 0.9924, 0.4746, 0.4233], ["O", 0.64, 0.7647, 0.6942], ["O", 0.1877, 0.1736, 0.7399], ["O", 0.2883, 0.9154, 0.6273], ["Nb", 0.811, 0.0919, 0.4849], ["O", 0.2016, 0.2294, 0.522], ["O", 0.7237, 0.6448, 0.4099], ["N", 0.8337, 0.6726, 0.5496], ["Nb", 0.3708, 0.173, 0.4382], ["O", 0.9872, 0.6489, 0.8355], ["Nb", 0.3375, 0.2382, 0.5663], ["O", 0.7633, 0.0075, 0.4215], ["O", 0.6029, 0.6169, 0.592], ["N", 0.4752, 0.6322, 0.4367], ["Nb", 0.6521, 0.4606, 0.4329], ["O", 0.7799, 0.1248, 0.8507], ["N", 0.0724, 0.5132, 0.7467], ["O", 0.0819, 0.3261, 0.8081], ["O", 0.8502, 0.2382, 0.2319], ["O", 0.8623, 0.2434, 0.7573], ["O", 0.6398, 0.2392, 0.872], ["O", 0.4122, 0.8205, 0.7155], ["O", 0.2893, 0.9816, 0.4444], ["N", 0.2842, 0.6103, 0.8239], ["O", 0.4086, 0.2355, 0.6869], ["N", 0.5524, 0.2812, 0.4352], ["N", 0.7054, 0.8006, 0.4891], ["Nb", 0.5245, 0.9756, 0.7474], ["O", 0.8553, 0.7097, 0.8939], ["O", 0.3469, 0.3226, 0.4387], ["Nb", 0.6442, 0.5128, 0.5582], ["Nb", 0.4685, 0.6009, 0.7152], ["Nb", 0.5253, 0.7677, 0.4959], ["H", 0.8681, 0.3128, 0.2137], ["H", 0.4807, 0.4148, 0.3553], ["H", 0.1658, 0.874, 0.3209], ["H", 0.6238, 0.4929, 0.334], ["H", 0.4875, 0.5508, 0.872], ["H", 0.9239, 0.7147, 0.9133], ["H", 0.6691, 0.8758, 0.8921], ["H", 0.0872, 0.1564, 0.866]]}, "structure_after_r2scan": {"lattice_angstrom": [[12.271, 0.0, 0.0], [-6.135, 10.627, 0.0], [0.0, 0.0, 27.091]], "sites_fractional": [["Mo", 0.1526, 0.7215, 0.0622], ["Te", 0.8175, 0.3916, 0.9937], ["Te", 0.8156, 0.3899, 0.1258], ["Mo", 0.3149, 0.0546, 0.0602], ["Te", 0.9869, 0.724, 0.9977], ["Te", 0.9831, 0.7241, 0.1269], ["Mo", 0.1515, 0.223, 0.0598], ["Te", 0.8161, 0.8896, 0.9936], ["Te", 0.816, 0.8904, 0.127], ["Mo", 0.3151, 0.5551, 0.0607], ["Te", 0.9844, 0.2245, 0.9938], ["Te", 0.985, 0.2228, 0.1262], ["Mo", 0.4834, 0.8917, 0.0601], ["Te", 0.1504, 0.5565, 0.994], ["Te", 0.1502, 0.5542, 0.1283], ["Mo", 0.4836, 0.39, 0.0603], ["Te", 0.1501, 0.0563, 0.9933], ["Te", 0.1505, 0.0575, 0.127], ["Mo", 0.6501, 0.7226, 0.0603], ["Te", 0.3175, 0.3904, 0.9936], ["Te", 0.3169, 0.389, 0.1268], ["Mo", 0.8172, 0.0568, 0.0601], ["Te", 0.4816, 0.7229, 0.9948], ["Te", 0.4833, 0.7239, 0.1264], ["Mo", 0.65, 0.223, 0.0595], ["Te", 0.3139, 0.8866, 0.9944], ["Te", 0.3183, 0.8908, 0.1276], ["Mo", 0.814, 0.556, 0.0608], ["Te", 0.4817, 0.222, 0.9935], ["Te", 0.4832, 0.2223, 0.1262], ["Mo", 0.9838, 0.893, 0.0607], ["Te", 0.6488, 0.5558, 0.9936], ["Te", 0.6484, 0.5563, 0.1273], ["Mo", 0.9844, 0.3911, 0.0605], ["Te", 0.652, 0.0577, 0.9937], ["Te", 0.6506, 0.0574, 0.1264], ["Nb", 0.9272, 0.159, 0.8104], ["N", 0.5744, 0.4129, 0.3594], ["N", 0.1044, 0.3016, 0.3956], ["O", 0.4155, 0.7944, 0.4594], ["O", 0.1866, 0.8728, 0.5384], ["Nb", 0.628, 0.7645, 0.6228], ["O", 0.7914, 0.8165, 0.6041], ["O", 0.5422, 0.1009, 0.6072], ["Nb", 0.7047, 0.4787, 0.7093], ["O", 0.7296, 0.3578, 0.7608], ["Nb", 0.1445, 0.9131, 0.5979], ["Nb", 0.4152, 0.4844, 0.4775], ["O", 0.8448, 0.2218, 0.6454], ["O", 0.5992, 0.8775, 0.8794], ["Nb", 0.8482, 0.3099, 0.3962], ["O", 0.4576, 0.5946, 0.3209], ["N", 0.9112, 0.0242, 0.7661], ["O", 0.6275, 0.9501, 0.5005], ["O", 0.5263, 0.6377, 0.8805], ["O", 0.378, 0.1622, 0.5101], ["O", 0.6724, 0.9482, 0.7454], ["N", 0.9738, 0.0818, 0.6548], ["N", 0.1292, 0.7754, 0.7296], ["O", 0.8058, 0.6028, 0.6614], ["Nb", 0.0994, 0.8942, 0.4174], ["N", 0.4077, 0.5815, 0.5307], ["Nb", 0.875, 0.1047, 0.6087], ["O", 0.0084, 0.2453, 0.5691], ["N", 0.8776, 0.6075, 0.75], ["O", 0.85, 0.0016, 0.5481], ["O", 0.104, 0.7466, 0.4536], ["O", 0.6954, 0.4776, 0.835], ["O", 0.4564, 0.6334, 0.6482], ["N", 0.6731, 0.3354, 0.6712], ["Nb", 0.9693, 0.7565, 0.691], ["N", 0.7155, 0.0161, 0.3011], ["N", 0.579, 0.4791, 0.4934], ["O", 0.9519, 0.8182, 0.48], ["Nb", 0.3735, 0.2903, 0.7445], ["N", 0.5208, 0.8005, 0.5727], ["O", 0.9041, 0.3023, 0.3328], ["O", 0.4057, 0.009, 0.7121], ["Nb", 0.9161, 0.5606, 0.5998], ["N", 0.2637, 0.7055, 0.5373], ["O", 0.2707, 0.5875, 0.3828], ["Nb", 0.7584, 0.1881, 0.292], ["Nb", 0.5972, 0.0028, 0.5676], ["N", 0.887, 0.8468, 0.712], ["Nb", 0.1742, 0.3525, 0.5548], ["O", 0.2704, 0.0967, 0.6087], ["O", 0.4419, 0.9686, 0.5286], ["O", 0.2487, 0.6825, 0.648], ["Nb", 0.2132, 0.4762, 0.7819], ["N", 0.2016, 0.4073, 0.4829], ["O", 0.7847, 0.7535, 0.804], ["O", 0.1896, 0.4856, 0.6004], ["Nb", 0.3077, 0.8547, 0.4931], ["O", 0.0255, 0.9456, 0.5678], ["Nb", 0.9537, 0.6491, 0.4955], ["Nb", 0.6485, 0.9711, 0.3631], ["O", 0.0939, 0.3386, 0.6838], ["O", 0.8202, 0.5065, 0.466], ["Nb", 0.772, 0.7996, 0.4185], ["N", 0.98, 0.1023, 0.4695], ["N", 0.4531, 0.2631, 0.7972], ["O", 0.9669, 0.482, 0.6549], ["Nb", 0.1477, 0.4556, 0.4217], ["O", 0.0108, 0.1239, 0.8628], ["N", 0.5481, 0.7022, 0.776], ["Nb", 0.4494, 0.6801, 0.369], ["Nb", 0.4742, 0.7214, 0.8335], ["Nb", 0.7974, 0.2708, 0.7031], ["O", 0.6496, 0.7975, 0.3732], ["O", 0.2945, 0.5513, 0.7146], ["O", 0.4637, 0.006, 0.9014], ["Nb", 0.7614, 0.8522, 0.7534], ["Nb", 0.0369, 0.6313, 0.7716], ["O", 0.5118, 0.3409, 0.586], ["O", 0.4771, 0.8476, 0.3526], ["O", 0.4074, 0.1358, 0.3674], ["O", 0.6896, 0.9674, 0.6234], ["O", 0.4812, 0.8891, 0.8135], ["Nb", 0.5791, 0.2357, 0.3544], ["Nb", 0.8644, 0.8387, 0.5366], ["O", 0.7531, 0.4332, 0.5801], ["O", 0.2946, 0.3461, 0.5964], ["N", 0.0072, 0.5752, 0.5435], ["N", 0.548, 0.4799, 0.7163], ["Nb", 0.2815, 0.8308, 0.6864], ["O", 0.1799, 0.0851, 0.4234], ["N", 0.1377, 0.8675, 0.3587], ["Nb", 0.1274, 0.491, 0.6737], ["O", 0.3481, 0.4291, 0.7662], ["N", 0.6281, 0.2305, 0.2892], ["Nb", 0.0333, 0.0377, 0.7096], ["Nb", 0.139, 0.2133, 0.4483], ["O", 0.7603, 0.3937, 0.382], ["O", 0.1033, 0.9429, 0.676], ["O", 0.752, 0.1367, 0.5506], ["Nb", 0.8287, 0.6405, 0.8319], ["Nb", 0.6164, 0.2925, 0.8159], ["O", 0.836, 0.2271, 0.4588], ["O", 0.5651, 0.1102, 0.797], ["Nb", 0.5235, 0.1643, 0.667], ["N", 0.6392, 0.1238, 0.7043], ["N", 0.6767, 0.1465, 0.3756], ["Nb", 0.3345, 0.662, 0.5847], ["N", 0.0293, 0.7434, 0.6257], ["O", 0.9347, 0.8849, 0.3948], ["Nb", 0.5869, 0.0413, 0.8625], ["O", 0.9964, 0.4595, 0.422], ["O", 0.651, 0.7543, 0.6935], ["O", 0.1938, 0.1664, 0.7383], ["O", 0.2991, 0.9101, 0.6281], ["Nb", 0.816, 0.0748, 0.4837], ["O", 0.2063, 0.2221, 0.5226], ["O", 0.7304, 0.6343, 0.4112], ["N", 0.8402, 0.6612, 0.55], ["Nb", 0.3775, 0.1642, 0.439], ["O", 0.9945, 0.6569, 0.8374], ["Nb", 0.3445, 0.2305, 0.5673], ["O", 0.767, 0.9938, 0.4198], ["O", 0.6061, 0.6064, 0.5928], ["N", 0.4876, 0.623, 0.4374], ["Nb", 0.6617, 0.4508, 0.4332], ["O", 0.7831, 0.1097, 0.8445], ["N", 0.0877, 0.517, 0.7487], ["O", 0.0875, 0.3271, 0.8099], ["O", 0.8381, 0.238, 0.2293], ["O", 0.8762, 0.2421, 0.7552], ["O", 0.6496, 0.2305, 0.873], ["O", 0.4172, 0.8148, 0.7157], ["O", 0.2969, 0.9715, 0.4459], ["N", 0.2974, 0.6062, 0.8274], ["O", 0.4169, 0.2294, 0.6876], ["N", 0.5575, 0.272, 0.4384], ["N", 0.7142, 0.7956, 0.4889], ["Nb", 0.5339, 0.9714, 0.7475], ["O", 0.8403, 0.7001, 0.8959], ["O", 0.3501, 0.313, 0.4398], ["Nb", 0.6496, 0.5028, 0.5591], ["Nb", 0.4741, 0.5942, 0.7173], ["Nb", 0.5278, 0.759, 0.4961], ["H", 0.8421, 0.3042, 0.2086], ["H", 0.4865, 0.4019, 0.3576], ["H", 0.1487, 0.8427, 0.3242], ["H", 0.6286, 0.4827, 0.3353], ["H", 0.5141, 0.5551, 0.8738], ["H", 0.9066, 0.7196, 0.9204], ["H", 0.6531, 0.8684, 0.9029], ["H", 0.0986, 0.1708, 0.871]]}, "definitions": "The barrier for holes is the channel's valence edge less the insulator's, and that for electrons is the insulator's conduction edge less the channel's. By our own rule, the glass's valence edge passes over one filled level for every 20 anions, which in oxides usually puts it 0.2 to 0.7 eV under the highest, and with nitrogen can put it further. Its conduction edge passes over up to as many empty levels that are spread over fewer than ten atoms.", "run_times": ["r²SCAN and HSE06 on the channel in our DFT code, 2 runs (3 to 12 atoms): 17 to 235 s each on 16 vCPUs (AMD EPYC, Intel Xeon).", "melt, quench and vibrations of the glass with PET-MAD, 6 runs (102 atoms): 967 to 1,585 s each on 4 vCPUs (AMD EPYC, Intel Xeon).", "r²SCAN relaxation of the glass in our DFT code, 6 runs (102 atoms): 136 to 446 s each on 16 vCPUs (AMD EPYC).", "levels of the glass in our DFT code, once with HSE06 and twice with dielectric-dependent PBE0, 6 runs (102 atoms): 248 to 392 s each on 16 vCPUs (AMD EPYC).", "melt and quench of the film with PET-MAD, 16 runs (151 atoms): 1,880 to 4,474 s each on 4 vCPUs (AMD EPYC).", "relaxation of the sheet on the film with PET-MAD and D3, 16 runs (187 atoms): 391 to 806 s each on 4 vCPUs (AMD EPYC).", "r²SCAN+rVV10 relaxation of the stack in our DFT code, 16 runs (187 atoms): 112 to 681 s each on 16 vCPUs (AMD EPYC, Intel Xeon)."]}